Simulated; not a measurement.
{"title": "Selective deposition: binding and first reactions of Si(nPr)(OMe)₃ [trimethoxy(propyl)silane] on bare Pt(111)", "notation": "A star marks what is bound to the surface. nPr is propyl and OMe is methoxo.", "series": [{"series": "Selective deposition: Si(nPr)(OMe)₃ [trimethoxy(propyl)silane] on each surface", "what_changes": "the surface"}, {"series": "Selective deposition: each inhibitor on bare Pt(111)", "what_changes": "the inhibitor"}], "method": {"slab": "The slab was cut from the bulk crystal, with 4 atomic layers. The lowest 2 are held at the bulk's places. For this record DFT relaxed all but the 32 held atoms of the slab's 64 (Pt₆₄), in a periodic cell of 11.10 by 11.10 Å at 120° (1.07 nm²) that is 30 Å high.", "dft": "Plane-wave PAW DFT, with a cutoff of 570 eV (around which the plane waves fade out), a 3×3 mesh of k-points centred on Γ, Gaussian smearing of 0.2 eV and a dipole correction. Each gas is one molecule in a box, at the same cutoff. Structures were converged on r²SCAN+rVV10's own forces, to 0.03 eV/Å unless a doubt says otherwise, by our optimiser, in which a learned potential only chooses the next point. Each energy is then a single point with a search for lower electronic states, magnetic ones included. The values in optB88-vdW, rev-vdW-DF2 and RPBE are such single points on r²SCAN+rVV10's structures, and not those methods' own minima or saddles. RPBE has no dispersion term, so can put a state that dispersion binds, as it does a large adsorbed molecule, far too high.", "search_for_poses": "Poses of the whole molecule were proposed by the learned potential PET-MAD-S 1.6.0 and another learned potential, from 240 starts and by brief heating. DFT relaxed 6 of the lowest. The bound state is the lowest that stayed whole, of those and of the reactions' own starts, and a lower one may exist.", "search_for_reactions": "The sorts of reaction were chosen by rule, from the molecule's groups and the face's sites. Each was searched with the potential PET-MAD (PET-MAD-S 1.6, learned from r²SCAN without spin), with D3(BJ) added, from many docked starts at a few sites of each kind and from the lowest poses, by climbing from half-made bonds and by driving them. DFT followed the likeliest paths of the likeliest sorts, going by their tops and by how firmly their products are held. A product is its own path's, and a lower one may lie at another site. A saddle has a negative curvature in DFT, and was followed down on both sides. No barrier was searched for between the gas, the bound state and a path's own start. A lower path, or another reaction altogether, may exist.", "warnings": "The optimiser's points go through the program's interface for dynamics, which can warn of a trajectory's energy whenever the search jumps to an unrelated structure. A real change of electronic state at a given structure shows against its single point, and is then listed as a doubt.", "states": "All of these are r²SCAN+rVV10's, unless a key names another method. An atom's number is its place in the cell, and a bonded neighbour is any atom within about 1.3 times the sum of the covalent radii, which at a saddle can be a mere contact. Energies count from the surface before the step, with any arriving gas far away. An imaginary wavenumber is from DFT's curvature along a direction that the optimiser's model gave, so its size is a lower limit. Where a molecule has no bound empty level, its LUMO is a state of its box. A d band's centre is taken from 10 eV below the Fermi level to 5 eV above. The dipole is the whole cell's, and is positive where its positive end is on top. Lists of vibrations hold the other atoms still, and so can give a smaller imaginary one. Positions are those of the molecule and the atoms that hold it, with the vacuum along +z."}, "known_errors": ["This method's transition states missed our check against measurements: r²SCAN+rVV10 put 18 of 19, mostly of small molecules on silicon and metals, lower against the gas than experiments do, and was off by 0.38 eV on average (76% of their mean size, or 3.7 decades in a rate at 250 °C), and rev-vdW-DF2 by 0.30 eV (59%). A second check judged r²SCAN+rVV10's mean errors by pass marks that we fixed beforehand. Its measurements are mostly of small molecules, and its desorptions mostly of weakly bound ones, near 200 K. The 55 free-energy barriers to desorption from metals were 22% off, mostly too high, which passes, but is no better than guessing one value for all (rev-vdW-DF2 was 30% off, mostly too low, and misses). Without Au and Ag r²SCAN+rVV10's error is 32%, which would miss. The 31 on bare oxides and graphite were 18% off, which passes (rev-vdW-DF2 was 29% off, and misses). The 20 prefactors of desorption were 1.5 decades off, mostly too high, which only just passes, but is no better than guessing one value for all. The 16 free-energy barriers to a first reaction on metals were 26% off, mostly too low, which misses (rev-vdW-DF2 was 26% off, mostly too low, and misses). The 14 free-energy barriers to a layer's decomposition on metals were 51% off, mostly too high, which misses, and is no better than guessing one value for all (rev-vdW-DF2 was 50% off, and misses). The worst was four times too high, in a perfect layer that left its fragments no free site, and 3 more layers gave no value. The 10 chances that a precursor reacts at a collision were 4.2 decades off, too high in 8, which misses, and is no better than guessing one value for all (rev-vdW-DF2 was 4.0 decades off, too high in 8, and misses). About half of those references are our estimates from the dose that saturates a face, whereas the calculation is for its best site. The 12 chances that H₂ or CH₄ reacts at a collision with a metal were 1.6 decades off, too high in 12, which passes (rev-vdW-DF2 was 1.0 decades off, too high in 10, and passes). The 43 full layers' densities were 27% off, which misses. On metals the outcome was right for 42 of 43 molecules that react on heating, and 18 of 27 that leave whole, which misses. Another 5 of its slowest cases hadn't ended. No rate was checked for a precursor of Mo, Ru or Hf, on a native oxide, or for any precursor on a layer.", "In r²SCAN+rVV10, 39 bound states moved by 0.02 eV on average (1% of the binding), and by 0.2 eV at most. The tops of 34 fastest reactions moved by 0.11 eV (11% of the barrier): four were lower by 0.1 to 0.5 eV, and three were higher, the worst by 0.8 and 1.2 eV. Once a slower reaction's top fell by 0.5 eV, which made it the fastest. Both searches share their potentials and their rules for sites, so they can miss the same path.", "Outside the rates, energies are electronic ones, extrapolated to no smearing, with no zero-point, thermal or entropy terms and no spin–orbit coupling. They hold for this slab and coverage, and the slab's size wasn't varied for this case.", "The face is one ideal slab, without steps, defects or impurities other than any that its description names, and it carries one such molecule in each cell.", "These are calculated steps on ideal slabs, and no forecast of whether or where a film grows, even where the methods agree. A rule that we built on such steps called 22 of 50 published cases of selective deposition rightly (44%), where always saying “no selectivity” gets 25."], "doubts": ["Some of these results are doubtful; see the notes after them."], "binding": {"value": {"quantity": "adsorption energy, which is negative where it binds. With its sign turned it's the barrier to desorption, if none lies in the way of adsorption", "eV": {"r²SCAN+rVV10": -1.49, "optB88-vdW": -1.28, "rev-vdW-DF2": -1.08, "RPBE": 0.89}, "agreement": "The slab's 3 methods with dispersion agree on the sign, and span 0.41 eV, or 28% of r²SCAN+rVV10's value. RPBE, without dispersion, has the opposite sign to r²SCAN+rVV10."}, "relaxed_poses_above_the_lowest_in_r²SCAN+rVV10_eV": "0.00, 0.00, 0.04, 0.09, 0.09, 0.25. These are the relaxations' own energies, before any search for a lower magnetic state.", "held_by": "no bond or hydrogen bond, going by distances", "shortest_distances_Å": {"its O to the face's Pt": 2.37}, "states": {"the surface alone": {"bonded_neighbours_Å": {"Pt50": "9 Pt at 2.78 to 2.79", "Pt54": "9 Pt at 2.78 to 2.79"}, "bader_charges_e": {"Pt50": -0.05, "Pt54": -0.05}, "work_function_eV": 5.82, "d_band_centres_from_the_fermi_level_eV": {"Pt50": -2.42, "Pt54": -2.42}, "dipole_e_Å": 0.0}, "the free molecule": {"bonded_neighbours_Å": {"Si65": "O87 1.63, O82 1.63, O77 1.64, C68 1.85", "O77": "C76 1.42, Si65 1.64", "O87": "C86 1.42, Si65 1.63"}, "bader_charges_e": {"Si65": 3.23, "O77": -1.42, "O87": -1.42}, "homo_lumo_gap_eV": {"r²SCAN+rVV10": 6.5}}, "the bound molecule": {"bonded_neighbours_Å": {"Pt50": "9 Pt at 2.78 to 2.82", "Pt54": "9 Pt at 2.78 to 2.81", "Si65": "O82 1.63, O87 1.66, O77 1.66, C68 1.85", "O77": "C76 1.44, Si65 1.66", "O87": "C86 1.44, Si65 1.66"}, "bader_charges_e": {"Pt50": 0.07, "Pt54": 0.06, "Si65": 3.21, "O77": -1.37, "O87": -1.37, "sum over the atoms from the gas": 0.09}, "work_function_eV": 4.39, "dipole_e_Å": 0.85}}, "vibrations": {"method": "r²SCAN+rVV10, harmonic, with imaginary wavenumbers written as negative", "moving_atoms": "C6H16O3Si", "zero_point_energy_less_the_reactants_eV": -0.0, "wavenumbers_per_cm": [3109, 3090, 3083, 3082, 3065, 3064, 3059, 3045, 3025, 3008, 2999, 2986, 2978, 2951, 2916, 2911, 1496, 1494, 1482, 1479, 1476, 1475, 1469, 1467, 1465, 1459, 1456, 1455, 1407, 1387, 1347, 1319, 1226, 1223, 1203, 1200, 1197, 1178, 1168, 1166, 1084, 1072, 1048, 1043, 1016, 1002, 906, 835, 796, 777, 758, 656, 649, 460, 429, 324, 296, 287, 258, 253, 244, 225, 194, 181, 170, 156, 146, 123, 109, 99, 89, 74, 73, 56, 42, 31, 24, 21]}, "positions_Å": "Pt50 -1.40 8.80 12.82; Pt54 1.39 8.80 12.82; Si65 -0.09 9.40 16.04; C66 -1.86 13.22 16.32; C67 -1.75 11.70 16.27; C68 -0.29 11.22 16.20; H69 -2.90 13.54 16.32; H70 -1.37 13.62 17.21; H71 -1.38 13.67 15.44; H72 -2.25 11.26 17.14; H73 -2.29 11.34 15.38; H74 0.19 11.70 15.33; H75 0.27 11.57 17.08; C76 2.54 9.29 15.84; O77 1.28 8.93 15.25; H78 2.48 9.25 16.93; H79 2.83 10.30 15.51; H80 3.29 8.58 15.48; C81 0.16 7.34 17.72; O82 -0.06 8.74 17.54; H83 0.01 7.11 18.78; H84 -0.53 6.74 17.12; H85 1.19 7.08 17.44; C86 -2.56 8.31 15.81; O87 -1.31 8.68 15.19; H88 -2.47 8.36 16.89; H89 -3.35 8.98 15.46; H90 -2.80 7.29 15.50"}, "reactions": [{"sort": "scission of one of its C–H bonds", "equation": "Si(nPr)(OMe)₃ → C₆H₁₅O₃Si* + H*, by C–H scission", "reacting_bonds": {"where_the_path's_search_began": "at a C bonded to one C, two H and one Si, over one Pt atom", "bonds_to_break": ["C68–H75"], "pairs_that_the_search_drew_together": ["H75–Pt58", "C68–Pt58"]}, "outcome": "One saddle was found on the path. The product has a lower form, which a learned potential found and DFT relaxed, and the way to it wasn't calculated. The reaction energy is that form's.", "doubts": ["Some of these results are doubtful; see the notes after them."], "values": [{"quantity": "barrier, from the bound molecule to the highest saddle", "eV": {"r²SCAN+rVV10": 0.74, "optB88-vdW": 0.94, "rev-vdW-DF2": 0.82, "RPBE": 1.05}, "agreement": "The slab's 3 methods with dispersion span 0.20 eV, or 27% of r²SCAN+rVV10's value."}, {"quantity": "energy of the highest saddle, from the reactants apart", "eV": {"r²SCAN+rVV10": -0.75, "optB88-vdW": -0.33, "rev-vdW-DF2": -0.26, "RPBE": 1.94}, "agreement": "The slab's 3 methods with dispersion agree on the sign, and span 0.49 eV, or 65% of r²SCAN+rVV10's value. RPBE, without dispersion, has the opposite sign to r²SCAN+rVV10."}, {"quantity": "reaction energy with all the products on the surface, from the reactants apart", "eV": {"r²SCAN+rVV10": -1.65, "optB88-vdW": -1.18, "rev-vdW-DF2": -1.1, "RPBE": 1.08}, "agreement": "The slab's 3 methods with dispersion agree on the sign, and span 0.55 eV, or 33% of r²SCAN+rVV10's value. RPBE, without dispersion, has the opposite sign to r²SCAN+rVV10."}], "states": [{"state": "the path's start", "is": "a minimum", "energy_eV": -1.41, "lengths_Å": {"C68–H75": 1.11, "H75–Pt58": 2.32, "C68–Pt58": 3.28}, "bonded_neighbours_Å": {"Pt58": "9 Pt at 2.76 to 2.81", "C68": "H74 1.10, H75 1.11, C67 1.53, Si65 1.85", "H75": "C68 1.11"}, "bader_charges_e": {"Pt58": -0.07, "C68": -0.77, "H75": 0.02, "sum over the atoms from the gas": 0.06}, "work_function_eV": 4.35, "dipole_e_Å": 0.87}, {"state": "the saddle", "is": "a saddle", "energy_eV": -0.75, "lengths_Å": {"C68–H75": 1.43, "H75–Pt58": 1.7, "C68–Pt58": 2.28}, "imaginary_wavenumber_per_cm": 857, "bonded_neighbours_Å": {"Pt58": "H75 1.70, C68 2.28, 9 Pt at 2.81 to 2.92", "C68": "H74 1.10, C67 1.54, Si65 1.85, Pt58 2.28", "H75": "Pt58 1.70"}, "bader_charges_e": {"Pt58": 0.01, "C68": -0.87, "H75": 0.1, "sum over the atoms from the gas": 0.16}, "work_function_eV": 4.06, "dipole_e_Å": 1.04}, {"state": "the path's end", "is": "a minimum", "energy_eV": -1.38, "lengths_Å": {"C68–H75": 2.45, "H75–Pt58": 1.87, "C68–Pt58": 2.1}, "bonded_neighbours_Å": {"Pt58": "H75 1.87, C68 2.10, 9 Pt at 2.78 to 2.99", "C68": "H74 1.10, C67 1.54, Si65 1.84, Pt58 2.10", "H75": "Pt62 1.77, Pt57 1.81, Pt58 1.87"}, "bader_charges_e": {"Pt58": 0.11, "C68": -0.84, "H75": -0.05, "sum over the atoms from the gas": -0.01}, "work_function_eV": 4.19, "dipole_e_Å": 0.96, "other_bonds_since_the_reactants": "Pt57–H75 and Pt62–H75 formed"}, {"state": "the settled product", "bonded_neighbours_Å": {"Pt58": "C68 2.09, 9 Pt at 2.75 to 2.90", "C68": "H74 1.10, C67 1.53, Si65 1.84, Pt58 2.09", "H75": "Pt61 1.84, Pt62 1.85, Pt50 1.86"}, "bader_charges_e": {"Pt58": 0.06, "C68": -0.85, "H75": -0.07}, "work_function_eV": 4.21, "dipole_e_Å": 0.95}], "vibrations_at_its_top": {"method": "r²SCAN+rVV10, harmonic, with imaginary wavenumbers written as negative", "moving_atoms": "C6H16O3PtSi", "zero_point_energy_less_the_reactants_eV": -0.15, "wavenumbers_per_cm": [3110, 3101, 3097, 3085, 3083, 3076, 3055, 3049, 3003, 2999, 2992, 2987, 2985, 2972, 2963, 1606, 1500, 1496, 1486, 1481, 1476, 1476, 1475, 1474, 1467, 1458, 1455, 1454, 1393, 1346, 1299, 1207, 1206, 1197, 1192, 1179, 1173, 1169, 1103, 1093, 1085, 1067, 1053, 1031, 1026, 898, 805, 798, 776, 749, 650, 547, 513, 451, 404, 340, 308, 280, 259, 247, 235, 205, 174, 164, 158, 148, 145, 122, 119, 115, 104, 99, 94, 87, 85, 75, 54, 51, 42, 20, -865]}, "positions_Å": {"the saddle": "Pt58 4.11 8.84 12.97; Si65 2.79 9.58 15.71; C66 6.06 7.12 16.21; C67 4.61 7.45 15.91; C68 4.41 8.82 15.23; H69 6.15 6.15 16.69; H70 6.66 7.09 15.29; H71 6.51 7.87 16.87; H72 4.17 6.68 15.27; H73 4.04 7.44 16.84; H74 5.16 9.55 15.60; H75 5.33 8.72 14.13; C76 3.76 10.11 18.16; O77 2.71 9.58 17.35; H78 4.59 9.40 18.22; H79 3.36 10.27 19.16; H80 4.14 11.06 17.76; C81 1.81 12.08 15.84; O82 2.72 11.15 15.22; H83 2.09 13.08 15.50; H84 0.78 11.87 15.52; H85 1.89 12.00 16.92; C86 0.84 7.68 15.92; O87 1.43 8.81 15.25; H88 1.34 6.76 15.61; H89 0.91 7.82 17.00; H90 -0.21 7.63 15.61", "the settled product": "Pt50 -1.37 8.83 12.82; Pt58 4.18 8.80 12.97; Pt61 8.33 6.36 12.85; Pt62 6.92 8.84 12.83; Si65 2.81 9.60 15.73; C66 4.95 7.29 17.07; C67 4.51 7.34 15.61; C68 4.31 8.76 15.06; H69 5.19 6.26 17.35; H70 5.84 7.90 17.23; H71 4.16 7.64 17.73; H72 5.29 6.84 15.01; H73 3.60 6.74 15.46; H74 5.20 9.36 15.28; H75 8.32 7.99 13.70; C76 3.66 10.44 18.13; O77 2.73 9.69 17.36; H78 3.14 10.84 19.00; H79 4.09 11.27 17.56; H80 4.48 9.80 18.47; C81 1.89 12.15 15.79; O82 2.77 11.18 15.19; H83 0.86 12.00 15.43; H84 1.92 12.06 16.88; H85 2.23 13.14 15.48; C86 0.22 8.71 16.00; O87 1.47 8.76 15.30; H88 -0.26 7.77 15.73; H89 0.39 8.76 17.07; H90 -0.42 9.54 15.67"}, "notes_on_the_results": {"doubts": ["The program warned of the electronic state or energy of the surface before the step (unconfirmed nonmagnetic state).", "The program warned of the electronic state or energy of the path's start (unconfirmed nonmagnetic state).", "The program warned of the electronic state or energy of the saddle (unconfirmed nonmagnetic state).", "The program warned of the electronic state or energy of the path's end (unconfirmed nonmagnetic state).", "The program warned of the electronic state or energy of the settled product (unconfirmed nonmagnetic state)."]}}, {"sort": "scission of its Si–OMe bond", "equation": "Si(nPr)(OMe)₃ → Si(nPr)(OMe)₂* + OMe*", "reacting_bonds": {"where_the_path's_search_began": "with the molecule's Si brought to a Pt atom bonded to nine Pt, and its O to a Pt atom bonded to nine Pt", "bonds_to_break": ["Si65–O77"], "pairs_that_the_search_drew_together": ["Si65–Pt60", "O77–Pt57"]}, "outcome": "One saddle was found on the path.", "doubts": ["Some of these results are doubtful; see the notes after them."], "values": [{"quantity": "barrier, from the bound molecule to the highest saddle", "eV": {"r²SCAN+rVV10": 0.72, "optB88-vdW": 0.86, "rev-vdW-DF2": 0.76, "RPBE": 1.27}, "agreement": "The slab's 3 methods with dispersion span 0.14 eV, or 19% of r²SCAN+rVV10's value."}, {"quantity": "energy of the highest saddle, from the reactants apart", "eV": {"r²SCAN+rVV10": -0.77, "optB88-vdW": -0.41, "rev-vdW-DF2": -0.32, "RPBE": 2.16}, "agreement": "The slab's 3 methods with dispersion agree on the sign, and span 0.45 eV, or 58% of r²SCAN+rVV10's value. RPBE, without dispersion, has the opposite sign to r²SCAN+rVV10."}, {"quantity": "reaction energy with all the products on the surface, from the reactants apart", "eV": {"r²SCAN+rVV10": -0.86, "optB88-vdW": -0.49, "rev-vdW-DF2": -0.39, "RPBE": 1.96}, "agreement": "The slab's 3 methods with dispersion agree on the sign, and span 0.47 eV, or 55% of r²SCAN+rVV10's value. RPBE, without dispersion, has the opposite sign to r²SCAN+rVV10."}], "states": [{"state": "the saddle", "is": "a saddle", "energy_eV": -0.77, "lengths_Å": {"Si65–O77": 2.3, "Si65–Pt60": 2.31, "O77–Pt57": 2.05}, "imaginary_wavenumber_per_cm": 90, "bonded_neighbours_Å": {"Pt57": "O77 2.05, 9 Pt at 2.77 to 2.85", "Pt60": "Si65 2.31, 9 Pt at 2.78 to 2.88", "Si65": "O87 1.69, O82 1.78, C68 1.88, Pt60 2.31", "O77": "C76 1.41, Pt57 2.05"}, "bader_charges_e": {"Pt57": 0.23, "Pt60": -0.59, "Si65": 2.89, "O77": -1.06, "sum over the atoms from the gas": 0.29}, "work_function_eV": 4.35, "dipole_e_Å": 0.87, "other_bonds_since_the_reactants": "Pt55–O82 and Pt56–O87 formed"}, {"state": "the path's end", "is": "a minimum", "energy_eV": -0.86, "lengths_Å": {"Si65–O77": 3.07, "Si65–Pt60": 2.28, "O77–Pt57": 2.0}, "bonded_neighbours_Å": {"Pt57": "O77 2.00, 9 Pt at 2.76 to 2.85", "Pt60": "Si65 2.28, 9 Pt at 2.78 to 2.87", "Si65": "O87 1.68, O82 1.70, C68 1.87, Pt60 2.28", "O77": "C76 1.39, Pt57 2.00"}, "bader_charges_e": {"Pt57": 0.27, "Pt60": -0.67, "Si65": 2.93, "O77": -1.0, "sum over the atoms from the gas": 0.35}, "work_function_eV": 4.29, "dipole_e_Å": 0.9, "other_bonds_since_the_reactants": "Pt55–O82 and Pt56–O87 formed"}], "notes_on_the_results": {"doubts": ["The program warned of the electronic state or energy of the surface before the step (unconfirmed nonmagnetic state).", "The program warned of the electronic state or energy of the path's start (unconfirmed nonmagnetic state).", "The program warned of the electronic state or energy of the saddle (unconfirmed nonmagnetic state).", "The program warned of the electronic state or energy of the path's end (unconfirmed nonmagnetic state)."]}}], "rates": {"about": "Rates are by transition-state theory, from each named method's energies on r²SCAN+rVV10's structures, with a value for each temperature. The spread is the range of the methods' logarithms. rev-vdW-DF2 and optB88-vdW are close kin, so their agreement shows little. Gases are ideal, with their translation, rigid rotation, symmetry number and spin. Calculated vibrations are r²SCAN+rVV10's harmonic ones, of the whole molecule and of the surface's light atoms that it engages. A small imaginary one counts as real, and any under 50 cm⁻¹ is raised to that. Estimated vibrations come from a rule of ours, which turns a gas's rigid motions into soft vibrations and is fitted to calculated ones, so their prefactors are only typical ones. On 919 calculated states, most of them outside that fit, it misses the free energy's thermal part by 12% on average (about 13-fold in a rate at 280 °C), and by far more with bulky ligands, so it's shifted to match a like calculated state where there is one. Every site is taken to cover 0.2 nm², to match the calculated one, to ignore its neighbours and to trap each molecule that strikes it while it's empty. Desorption follows from that by detailed balance. “At once” marks a constant over kT/h, about 10¹³ s⁻¹, where this theory fails and no spread is given. A reaction's rate is how fast an unreacted site is converted for good, if that were its only reaction. A product can fall back until its by-product leaves, or until a further step uses it up, which is assumed to take a second. Only the time that a site spends unreacted is counted, so a rate can exceed that step's. An H atom that splits off an arriving molecule on a metal is assumed not to return. The rate includes the wait for a molecule, so it can't exceed the collisions, and methods that all reach that limit may still differ on the barrier. Tunnelling, other conformers and a weakly bound molecule's free gliding are left out, so the spread isn't the whole error. These are single steps on an ideal face, and not rates of growth.", "celsius": [150, 250, 350, 450], "gas_pressure_Pa": 10, "log10_collisions_with_a_site_per_second": [4.3, 4.3, 4.2, 4.2], "the_whole_molecule": {"vibrations": "calculated", "entropy_of_adsorption_J_per_mol_K_at_250_C_and_1_bar": -223, "desorption": {"log10_prefactor_per_second_at_250_C": 19.7, "arrhenius_activation_energy_eV_at_250_C": {"r²SCAN+rVV10": 1.43, "rev-vdW-DF2": 1.01, "optB88-vdW": 1.21}, "log10_rate_constant_per_second": {"r²SCAN+rVV10": [2.7, 6.0, 8.2, 9.7], "rev-vdW-DF2": [7.6, 9.9, 11.5, 12.6], "optB88-vdW": [5.3, 8.0, 9.9, 11.2], "spread": [4.9, 3.9, 3.3, 2.9]}}, "log10_share_of_sites_taken_if_it_did_not_react": {"r²SCAN+rVV10": [0.0, -1.7, -3.9, -5.5], "rev-vdW-DF2": [-3.3, -5.7, -7.3, -8.4], "optB88-vdW": [-1.0, -3.8, -5.7, -7.0], "spread": [3.3, 4.0, 3.4, 2.9]}}, "reactions": [{"equation": "Si(nPr)(OMe)₃ → C₆H₁₅O₃Si* + H*, by C–H scission", "note": "By r²SCAN+rVV10 at 150 °C its H could return within a second, so its rate holds only if that H is carried off.", "vibrations": "calculated and estimated", "over_its_transition_state_from_the_bound_molecule": {"log10_prefactor_per_second_at_250_C": 12.7, "arrhenius_activation_energy_eV_at_250_C": {"r²SCAN+rVV10": 0.62, "rev-vdW-DF2": 0.7, "optB88-vdW": 0.83}, "log10_rate_constant_per_second": {"r²SCAN+rVV10": [5.3, 6.7, 7.7, 8.4], "rev-vdW-DF2": [4.4, 6.0, 7.1, 7.8], "optB88-vdW": [2.9, 4.7, 6.0, 6.9], "spread": [2.4, 2.0, 1.7, 1.5]}}, "log10_reverse_rate_constant_per_second": {"r²SCAN+rVV10": [3.2, 5.2, 6.5, 7.5], "rev-vdW-DF2": [3.9, 5.8, 7.0, 7.9], "optB88-vdW": [3.8, 5.7, 6.9, 7.9], "spread": [0.7, 0.6, 0.5, 0.4]}, "log10_chance_that_a_colliding_molecule_reacts_before_it_leaves": {"r²SCAN+rVV10": [0.0, -0.1, -0.6, -1.4], "rev-vdW-DF2": [-3.2, -4.0, -4.4, -4.7], "optB88-vdW": [-2.4, -3.3, -3.9, -4.3], "spread": [3.2, 3.9, 3.8, 3.3]}, "log10_rate_per_site_per_second_if_it_were_the_only_reaction": {"r²SCAN+rVV10": [4.3, 4.2, 3.6, 2.8], "rev-vdW-DF2": [1.1, 0.3, -0.2, -0.6], "optB88-vdW": [1.9, 1.0, 0.3, -0.1], "spread": [3.2, 3.9, 3.8, 3.4]}}, {"equation": "Si(nPr)(OMe)₃ → Si(nPr)(OMe)₂* + OMe*", "note": "By r²SCAN+rVV10 at 150 °C its product mostly falls back, so its rate rests on the assumed further step, and would be higher if that is quicker, as when its parts move apart on the metal or one of them desorbs.", "vibrations": "calculated", "over_its_transition_state_from_the_bound_molecule": {"log10_prefactor_per_second_at_250_C": 10.7, "log10_rate_constant_per_second": {"r²SCAN+rVV10": [2.5, 4.1, 5.1, 5.9], "rev-vdW-DF2": [2.1, 3.7, 4.8, 5.7], "optB88-vdW": [0.8, 2.7, 4.0, 4.9], "spread": [1.7, 1.4, 1.1, 1.0]}}, "log10_rate_per_site_per_second_if_it_were_the_only_reaction": {"r²SCAN+rVV10": [-7.9, -8.3, -9.6, -10.5], "rev-vdW-DF2": [-11.9, -12.8, -13.4, -13.8], "optB88-vdW": [-10.7, -11.8, -12.5, -13.0], "spread": [4.0, 4.5, 3.8, 3.3]}}]}, "notes_on_the_results": {"doubts": ["The program warned of the electronic state or energy of the surface alone (unconfirmed nonmagnetic state).", "The program warned of the electronic state or energy of the bound molecule (unconfirmed nonmagnetic state)."]}, "run_times": ["placing of the adsorbate's starts, by geometry alone: 5 s on 4 vCPUs (Intel Xeon).", "relaxations with a learned potential, and not DFT, 2 runs (90 atoms): 1 to 29 s each on one shared H100.", "anneals by molecular dynamics, and relaxations with a learned potential, and not DFT, 3 runs (90 atoms): 24 to 67 s each on one shared H100.", "search for poses with the learned potential PET-MAD-S 1.6.0 and D3 (90 atoms): 907 s on 16 vCPUs (AMD EPYC).", "r²SCAN+rVV10 relaxation, with the learned potential PET-MAD choosing the steps, 9 runs (64 to 90 atoms): 144 to 435 s each on 16 vCPUs (AMD EPYC, Intel Xeon).", "r²SCAN+rVV10 single point, with a search for lower electronic states, 10 runs (64 to 90 atoms): 2,146 to 7,213 s each on 16 vCPUs (AMD EPYC, Intel Xeon).", "r²SCAN+rVV10 relaxation of a molecule in the DFT code, with the learned potential PET-MAD choosing the steps (26 atoms): 69 s on 8 vCPUs (Intel Xeon).", "r²SCAN+rVV10 single point of a molecule in the DFT code, with a search for lower electronic states (26 atoms): 65 s on 8 vCPUs (Intel Xeon).", "search for the step's paths with the learned potential PET-MAD and D3(BJ), 2 runs (90 atoms): 852 to 2,503 s each on 32 vCPUs (AMD EPYC).", "r²SCAN+rVV10 search for saddles and their ends in the DFT code, with the learned potential PET-MAD choosing the steps, 2 runs (90 atoms): 1,830 to 2,002 s each on 32 vCPUs (AMD EPYC).", "rev-vdW-DF2 single point of a molecule in the DFT code, with a search for lower electronic states (26 atoms): 145 s on 8 vCPUs (Intel Xeon).", "optB88-vdW single point of a molecule in the DFT code, with a search for lower electronic states (26 atoms): 136 s on 8 vCPUs (Intel Xeon).", "RPBE single point of a molecule in the DFT code, with a search for lower electronic states (26 atoms): 77 s on 8 vCPUs (Intel Xeon).", "rev-vdW-DF2 single point, with a search for lower electronic states, 3 runs (64 to 90 atoms): 351 to 915 s each on 16 vCPUs (AMD EPYC, Intel Xeon).", "optB88-vdW single point, with a search for lower electronic states, 3 runs (64 to 90 atoms): 359 to 627 s each on 16 vCPUs (AMD EPYC, Intel Xeon).", "RPBE single point, with a search for lower electronic states, 3 runs (64 to 90 atoms): 391 to 1,190 s each on 16 vCPUs (AMD EPYC, Intel Xeon).", "rev-vdW-DF2 single points on 3 structures in the DFT code, with a search for lower electronic states, 2 runs (90 atoms): 2,740 to 6,834 s each on 16 vCPUs (AMD EPYC, Intel Xeon).", "optB88-vdW single points on 3 structures in the DFT code, with a search for lower electronic states, 2 runs (90 atoms): 4,459 to 4,901 s each on 16 vCPUs (Intel Xeon).", "RPBE single points on 3 structures in the DFT code, with a search for lower electronic states, 2 runs (90 atoms): 1,364 to 4,641 s each on 16 vCPUs (AMD EPYC, Intel Xeon).", "r²SCAN+rVV10 force constants by finite differences in the DFT code, 25 runs (64 to 90 atoms): 894 to 5,688 s each on 16 vCPUs (AMD EPYC, Intel Xeon).", "r²SCAN+rVV10 force constants by finite differences in the DFT code (26 atoms): 3,459 s on 8 vCPUs (Intel Xeon)."]}